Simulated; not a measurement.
{"material": "amorphous Ge₂₉Te₇₁", "family": "infrared chalcogenide glasses", "design": {"base": "Te", "second": "Ge", "second_percent": 29, "third": null, "third_percent": 0, "fourth": null, "fourth_percent": 0}, "nominal_atomic_percent": {"Ge": 29.0, "Te": 71.0}, "method": "One cell of this glass, which learned potentials quenched from the melt and DFT then relaxed. One cell's values scatter about the glass's. The melts were cooled under a load, which was chosen to bring six trial glasses near their measured densities. So fast a quench leaves more disorder than a real glass has, and the composition may really crystallise or unmix. VASP then calculated the cells in r²SCAN+rVV10 at one k-point, without spin. A cell counts as relaxed if no force is over 0.15 eV/Å. A learned potential proposes how the ions follow a strain or a field, and directions in which it slides are pinned. That can leave one cell's modulus a fifth too high. The moduli are Voigt's averages, an upper bound. Neighbours are counted within 0.4 Å of the sum of their covalent radii but not across four-membered rings, and their means are over the atoms. The mean bond length averages each kind of bond's median. The formation energy is from the elements' crystals and molecules, whose runs had their own cutoff and k-meshes, with no correction. The electrons' responses are plain r²SCAN's. The spectrum is of independent electrons on a finer mesh, with the empty bands raised by HSE06's shift. Tauc's line is fitted where α is 100,000 to 400,000 per cm. The index is at 1550 nm, from that spectrum alone. The index leaves out the defects' absorption, below the Tauc gap or under 0.25 eV in r²SCAN. A nearly gapless cell's index can be a fifth from the others'.", "check_against_measurements": {"summary": "Against measurements on chalcogenide films and glasses, this method's mean error, and its root-mean-square error in a change, were: density 3% low and 4% (32 cases, and 1 with no value); Young's modulus 14% low and 20% (32 cases); index 7% high and 11% (18 cases); dielectric constant κ 4% high and 24% (8 cases, and 2 with no value); Tauc gap 22% low and 29% (27 cases). Over amorphous materials of all sorts, they were 1% high and 2% for 50 bond lengths, and 1% high and 13% for 53 coordination numbers. Between like materials the Tauc gap did no better than predicting no change. There were too few cases to judge dielectric constant κ. No formation energy or thermal conductivity was compared.", "properties": {"density": {"bar": "met", "least_change_taken_as_resolved": "10%"}, "Young's modulus": {"bar": "missed, with an error in a change of 20%, against a bar of 13% and 44% for predicting no change", "least_change_taken_as_resolved": "22%"}, "refractive index": {"bar": "missed, with an error in a change of 11%, against a bar of 3.5% and 22% for predicting no change", "least_change_taken_as_resolved": "13%"}, "mean bond length": {"bar": "missed, with an error in a change of 2.7% among films, against a bar of 2% and 22% for predicting no change", "least_change_taken_as_resolved": "4%"}, "mean coordination number": {"bar": "missed, with an error in a change of 13% (15% among films), against a bar of 10% and 69% for predicting no change", "least_change_taken_as_resolved": "17%"}}, "failed": {"Tauc gap, between like materials": "an error in a change of 29%, against a bar of 9% and 24% for predicting no change"}}, "atoms_in_the_cell": {"Ge": 29, "Te": 71}, "density_g_per_cm3": 5.49, "youngs_modulus_gpa": 21.512, "mean_coordination": 2.58, "mean_bond_length_angstrom": 2.683, "formation_energy_ev_per_atom": 0.066, "bulk_modulus_gpa": 17.185, "shear_modulus_gpa": 8.329, "failures": [], "structure_from_the_learned_potential": {"cubic_cell_side_angstrom": 14.837, "positions_angstrom": {"Ge": [[4.925, 10.661, 8.657], [2.071, 2.428, 0.837], [0.564, 13.635, 11.885], [14.645, 9.614, 0.242], [0.656, 7.08, 9.358], [8.015, 3.388, 8.738], [1.857, 13.566, 4.978], [3.565, 4.86, 9.949], [4.3, 5.544, 3.486], [4.096, 8.856, 10.148], [1.416, 6.041, 1.15], [11.646, 8.869, 2.204], [9.501, 9.743, 14.485], [5.813, 14.697, 1.612], [6.165, 5.09, 12.192], [3.603, 8.873, 1.753], [9.268, 4.8, 12.046], [6.954, 1.574, 4.869], [12.809, 6.262, 14.396], [14.358, 14.175, 7.905], [9.712, 12.695, 13.459], [11.856, 13.882, 10.411], [9.651, 4.098, 5.886], [10.408, 0.57, 7.183], [7.62, 10.296, 11.193], [12.966, 13.798, 4.352], [4.405, 1.852, 4.833], [13.43, 2.626, 14.144], [6.211, 2.677, 11.682]], "Te": [[7.07, 10.091, 3.078], [2.25, 8.351, 14.452], [12.901, 7.153, 9.677], [14.075, 4.182, 5.745], [7.664, 6.066, 10.282], [1.052, 4.497, 9.504], [4.867, 2.617, 9.434], [11.486, 14.58, 2.371], [11.669, 14.504, 12.887], [7.903, 0.623, 7.869], [12.87, 3.256, 1.919], [10.159, 1.985, 14.539], [11.521, 13.053, 6.518], [3.5, 0.201, 6.674], [11.83, 4.736, 12.225], [2.652, 7.552, 3.763], [13.854, 12.192, 10.335], [12.235, 9.503, 8.436], [0.33, 4.793, 13.737], [8.751, 2.274, 11.195], [7.449, 9.97, 8.617], [9.871, 9.208, 11.951], [8.448, 12.823, 5.136], [10.484, 1.846, 4.912], [4.375, 12.433, 0.316], [3.721, 5.708, 12.395], [1.599, 8.927, 10.93], [12.121, 1.317, 9.073], [7.025, 4.352, 6.081], [5.462, 9.37, 12.336], [4.245, 10.562, 6.181], [1.556, 0.897, 8.942], [14.312, 11.821, 3.355], [2.995, 12.558, 11.85], [7.248, 11.259, 0.024], [9.876, 7.421, 0.959], [14.674, 0.574, 0.832], [10.613, 7.641, 6.416], [10.599, 4.461, 8.245], [13.973, 10.58, 5.894], [11.732, 10.933, 0.538], [0.433, 12.978, 14.427], [6.886, 6.032, 3.67], [7.756, 5.246, 14.177], [3.307, 11.306, 2.558], [14.83, 1.285, 11.417], [14.709, 0.609, 5.356], [9.979, 12.284, 2.803], [3.237, 4.135, 5.399], [5.558, 0.911, 13.49], [10.394, 5.874, 4.175], [13.389, 8.483, 12.974], [9.347, 3.343, 2.048], [5.985, 13.723, 4.193], [0.474, 3.799, 3.213], [4.742, 6.809, 8.596], [14.019, 7.822, 2.239], [13.986, 6.867, 5.92], [4.318, 13.07, 9.486], [10.925, 9.784, 4.617], [3.924, 4.805, 1.005], [3.317, 0.724, 2.629], [1.567, 7.632, 6.999], [1.226, 11.982, 7.197], [7.956, 13.014, 11.364], [2.875, 1.577, 13.22], [8.547, 14.519, 0.191], [6.684, 2.592, 2.261], [6.31, 8.794, 5.463], [6.093, 8.079, 1.367], [9.92, 12.432, 9.437]]}}, "structure_relaxed_by_dft": {"cubic_cell_side_angstrom": 15.004, "positions_angstrom": {"Ge": [[5.025, 10.803, 8.709], [2.08, 2.327, 0.849], [0.534, 13.703, 11.887], [14.907, 9.582, 0.433], [0.573, 7.243, 9.547], [8.127, 3.743, 8.87], [1.957, 13.631, 5.072], [3.582, 4.994, 10.029], [4.444, 5.583, 3.51], [4.219, 8.992, 10.172], [1.517, 6.016, 1.237], [11.791, 9.03, 2.237], [9.745, 9.803, 14.522], [5.767, 14.675, 1.709], [6.28, 5.155, 12.289], [3.635, 8.92, 1.852], [9.399, 4.79, 12.266], [6.958, 1.565, 4.906], [13.002, 6.381, 14.65], [14.529, 14.327, 7.965], [9.885, 12.968, 13.755], [11.943, 14.161, 10.507], [9.77, 4.175, 5.89], [10.548, 0.633, 7.14], [7.788, 10.434, 11.253], [13.045, 13.962, 4.435], [4.42, 1.823, 4.809], [13.612, 2.631, 14.476], [6.248, 2.75, 11.751]], "Te": [[7.102, 10.231, 3.055], [2.269, 8.327, 14.72], [12.956, 7.321, 10.045], [14.434, 3.955, 5.898], [7.918, 6.2, 10.485], [1.024, 4.663, 9.768], [4.84, 2.71, 9.531], [11.547, 14.77, 2.453], [11.846, 14.867, 12.999], [8.014, 0.693, 7.727], [13.153, 3.047, 2.12], [10.399, 2.017, 14.703], [11.551, 13.196, 6.593], [3.508, 0.221, 6.687], [11.961, 4.76, 12.484], [2.73, 7.532, 3.861], [13.865, 12.337, 10.377], [12.037, 9.307, 8.447], [0.325, 4.799, 14.057], [8.798, 2.323, 11.179], [7.598, 10.18, 8.655], [10.144, 9.47, 11.956], [8.675, 13.094, 5.251], [10.541, 1.931, 4.846], [4.387, 12.611, 0.479], [3.831, 5.787, 12.499], [1.725, 9.152, 10.937], [12.229, 1.387, 9.083], [7.128, 4.414, 6.026], [5.615, 9.524, 12.375], [4.21, 10.698, 6.259], [1.46, 0.933, 9.056], [14.331, 11.93, 3.438], [2.991, 12.781, 11.933], [7.594, 11.255, 14.905], [10.059, 7.558, 0.901], [14.932, 0.414, 0.742], [10.525, 7.751, 6.387], [10.69, 4.671, 8.251], [14.166, 10.752, 5.936], [11.82, 11.132, 0.521], [0.423, 12.993, 14.406], [7.017, 6.121, 3.689], [7.792, 5.186, 14.351], [3.261, 11.357, 2.635], [14.984, 1.213, 11.513], [14.951, 0.496, 5.383], [10.027, 12.47, 2.851], [3.364, 4.148, 5.399], [5.61, 1.105, 13.697], [10.633, 5.868, 4.138], [13.63, 8.596, 13.24], [9.506, 3.594, 2.037], [6.099, 13.819, 4.291], [0.592, 3.77, 3.322], [4.774, 6.895, 8.646], [14.104, 7.783, 2.361], [13.867, 6.582, 6.186], [4.341, 13.197, 9.533], [10.865, 9.933, 4.601], [4.008, 4.731, 1.081], [3.303, 0.624, 2.658], [1.185, 7.759, 7.11], [1.221, 12.145, 7.333], [8.076, 13.122, 11.617], [2.903, 1.618, 13.373], [8.615, 14.858, 0.167], [6.992, 2.431, 2.275], [6.245, 8.981, 5.431], [6.143, 8.197, 1.412], [9.932, 12.793, 9.545]]}}, "run_times": ["melt and quench on a learned NEP in LAMMPS, and an anneal on PET-MAD-S 1.6, 6 runs (100 atoms): 954 to 1,323 s each on 4 vCPUs (AMD EPYC).", "r²SCAN+rVV10 relaxation in VASP, 6 runs (100 atoms): 780 to 1,800 s each on 16 vCPUs (AMD EPYC, Intel Xeon).", "r²SCAN response to a field in VASP, with no result, 2 runs: 62 to 106 s each on 16 vCPUs (Intel Xeon).", "r²SCAN+rVV10 elastic constants in VASP, 6 runs (100 atoms): 850 to 1,568 s each on 16 vCPUs (AMD EPYC, Intel Xeon).", "HSE06 levels in VASP, 4 runs (100 atoms): 187 to 1,286 s each on 16 vCPUs (AMD EPYC, Intel Xeon).", "r²SCAN optical spectrum in VASP, 4 runs (100 atoms): 486 to 1,096 s each on 16 vCPUs (AMD EPYC, Intel Xeon).", "r²SCAN response to a field in VASP, 2 runs (100 atoms): 4,077 to 4,292 s each on 16 vCPUs (AMD EPYC).", "r²SCAN+rVV10 force constants in VASP, 2 runs (100 atoms): 515 to 1,008 s each on 16 vCPUs (AMD EPYC, Intel Xeon)."]}